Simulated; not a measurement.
{"formula": "Sc2MgPd2Zn2", "space_group": "C2/m", "property": "relaxed structure and formation energy", "method": {"name": "r²SCAN", "program": "dft", "known_error": "On alloys and other crystals with few anions or none in our tests, it missed measured formation enthalpies by 0.05 eV per atom and volumes by 1.5% on average. Its competing phases and elements may have used any of our builds. Put on one zero, their energies agreed within 0.13 meV per atom in nine of ten, but about one magnetic run in fifty ended in another state."}, "notes": ["A learned potential took the relaxation's first steps, and DFT finished it. No distortion of lower symmetry was looked for, except any that an order of spins or orbitals brings, so the crystal may be unstable against one.", "The hull is built from a list of measured and predicted phases of these elements, in the same method. Most of those were relaxed by a learned potential and then loosely by DFT, which in a few left the potential's cell as it was.", "In our tests the cohesive energies of 22 transition metals missed by 0.4 eV per atom on average, and a compound carries its elements' errors in proportion.", "The states at the Fermi level are averaged over about 0.1 eV.", "Our list of phases has no other structure of this formula, so none was compared."], "values": {"formation_energy_eV_per_atom": -0.61, "energy_above_hull_meV_per_atom": 39, "cohesive_energy_eV_per_atom": 3.6, "band_gap_eV": 0.0, "states_at_fermi_level_per_eV_per_atom": 0.56, "unenhanced_sommerfeld_coefficient_mJ_per_K2_per_mol_of_atoms": 1.32, "density_g_per_cm3": 6.23, "volume_Å3_per_atom": 17.42, "magnetic_order": "none", "dimensions_of_bonding": 3, "is_polar": false, "nearest_neighbours_Å": {"Zn–Zn": 2.57, "Pd–Zn": 2.58, "Mg–Pd": 2.66, "Sc–Pd": 2.74}, "neighbours": {"Sc": "4 Pd (1 at 2.74, 2 at 2.83 and 1 at 2.89 Å), 5 Zn (1 at 2.89, 2 at 2.96 and 2 at 3.15 Å), 3 Mg (1 at 3.15 and 2 at 3.17 Å) and 1 Sc at 3.52 Å", "Mg": "4 Pd at 2.66 Å, 2 Zn at 2.77 Å and 6 Sc (2 at 3.15 and 4 at 3.17 Å)", "Pd": "3 Zn (1 at 2.58 and 2 at 2.74 Å), 2 Mg at 2.66 Å, 4 Sc (1 at 2.74, 2 at 2.83 and 1 at 2.89 Å) and 1 Pd at 3.14 Å", "Zn": "3 Zn (1 at 2.57 and 2 at 3.08 Å), 3 Pd (1 at 2.58 and 2 at 2.74 Å), 1 Mg at 2.77 Å and 5 Sc (1 at 2.89, 2 at 2.96 and 2 at 3.15 Å) [distorted cuboctahedron]"}, "lowest_mixture_of_other_formulas": [{"formula": "ScMgPd2", "space_group": "Fm-3m", "share_of_atoms": 0.571, "formation_energy_eV_per_atom": -0.831, "structure_is_from": "the Materials Project"}, {"formula": "ScZn2", "space_group": "P6/mmm", "share_of_atoms": 0.429, "formation_energy_eV_per_atom": -0.407, "structure_is_by_analogy": true}], "energy_above_that_mixture_meV_per_atom": 39}, "structure": {"cell": {"a": 9.1, "b": 4.292, "c": 6.604, "beta": 108.95}, "sites": [["Sc", "4i", 0.3613, 0, 0.2416], ["Mg", "2a", 0, 0, 0], ["Pd", "4i", 0.3487, 0, 0.7991], ["Zn", "4i", 0.1219, 0, 0.442]], "relaxed_in": "r²SCAN", "before_relaxation": {"source": "a calculated one from the Alexandria database", "space_group": "C2/m", "cell": {"a": 9.17, "b": 4.313, "c": 6.663, "beta": 108.75}, "sites": [["Sc", "4i", 0.3612, 0, 0.2405], ["Mg", "2a", 0, 0, 0], ["Pd", "4i", 0.3475, 0, 0.8014], ["Zn", "4i", 0.1219, 0, 0.4414]]}}, "notes_on_the_results": {"notes": ["The formation energy is relative to hcp Sc (ferromagnetic in r²SCAN, unlike the real metal; the moments lower that metal by about 40 meV per Sc atom), hcp Mg, fcc Pd (ferromagnetic in r²SCAN, unlike the real metal; the moments lower that metal by about 10 meV per Pd atom) and hcp Zn.", "No lower state came from starting with parallel or opposed spins."]}, "run_times": {"relaxation_and_ground_state": ["The learned potential PET-MAD, first guess at the structure, which DFT may not use (7 atoms): 15 s on 4 vCPUs (AMD EPYC).", "r²SCAN single point, 6 runs (7 atoms): from 11 s (72 k-points, spin-polarised) to 22 s (288 k-points, spin-polarised, light settings) on 4 vCPUs (AMD EPYC), summing to 1.7 min.", "r²SCAN single point, 5 runs: from 10 s (7 atoms, 810 k-points) to 16 s (14 atoms, 144 k-points, spin-polarised, light settings) on 16 vCPUs (AMD EPYC), summing to 67 s.", "r²SCAN relaxation (7 atoms, 384 k-points, 5 steps): 13 s on 16 vCPUs (AMD EPYC).", "r²SCAN single point with band energies (7 atoms, 400 k-points, bands at 533 k-points): 12 s on 16 vCPUs (AMD EPYC).", "Together these used 32 vCPU-minutes."]}}